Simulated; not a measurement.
{"formula": "AcMnO4", "space_group": "I4_1/amd", "property": "magnetic ground state among collinear orders", "method": {"name": "r²SCAN+U (U = 1.7 eV on Mn)", "program": "dft", "known_error": "On oxides and halides with a U in our tests, it told rightly whether a magnet has a net moment or is an antiferromagnet in 158 of 184, missed measured ordered moments by 0.3 μB on average, and gave an order to 10 of 11 that really have none."}, "notes": ["The moments are spins alone, and a site's is that within a sphere whose radius is about 0.4 of its atom's shortest bond.", "The values with spin–orbit coupling rest on a further run, with no atom moved and the spins started along c. All the others leave it out.", "In our tests on oxides, the gap in r²SCAN with a U missed measured ones by 0.5 eV on average, and was about as often too wide as too narrow."], "caution": "Some of these results are doubtful; see the notes after them.", "values": {"magnetic_order": "antiferromagnetic", "kind_of_order_is_decided_in_this_method": true, "net_moment_μB_per_formula_unit": 0.0, "site_moments_μB": {"Mn": [1.54, -1.54]}, "with_spin_orbit": {"sizes_of_spin_moments_μB": {"Mn": 1.54}}, "without_it_on_the_same_k_points": {"sizes_of_spin_moments_μB": {"Mn": 1.54}}, "list_of_orders": [{"order": "the ground state's order (spins opposed in all of the Mn–Mn pairs at 4.15 Å, all at 6.27 Å and none at 6.32 Å)", "energy_meV_per_magnetic_atom": -3.8}, {"order": "spins opposed in 3/4 of the Mn–Mn pairs at 4.15 Å, 1/4 at 6.27 Å and half at 6.32 Å", "energy_meV_per_magnetic_atom": -3.6}, {"order": "spins opposed in half of the Mn–Mn pairs at 4.15 Å, half at 6.27 Å and all at 6.32 Å", "energy_meV_per_magnetic_atom": -2.6}, {"order": "spins opposed in half of the Mn–Mn pairs at 4.15 Å, half at 6.27 Å and half at 6.32 Å", "energy_meV_per_magnetic_atom": -2.0}, {"order": "parallel spins", "energy_meV_per_magnetic_atom": 0}]}, "structure": {"origin_choice": 2, "cell": {"a": 7.6, "c": 6.658}, "sites": [["Mn", "4a", 0, 0.75, 0.125], ["Ac", "4b", 0, 0.25, 0.375], ["O", "16h", 0, 0.0775, 0.7141]], "relaxed_in": "r²SCAN+U (U = 1.7 eV on Mn)", "starting_structure": "a calculated one from the Alexandria database"}, "ground_state": {"method": "r²SCAN+U", "program": "dft", "energy_above_hull_meV_per_atom": 78}, "notes_on_the_results": {"notes": ["By their coarse meshes of k-points, the list's energies can be several meV off.", "Spins are opposed in all of the Mn–Mn pairs at 4.15 Å. The spins form alternating (110) layers, 2.7 Å apart.", "This is the lowest state found from seven collinear starts. The list's distances and energies, per Mn, are from rougher runs with fewer k-points, on the structure relaxed from parallel spins. With the full k-points, and relaxed only where that promised a gain, this state lies 3.8 meV per Mn below parallel spins. Relaxing this order promised next to no gain, so its structure is the one to which the parallel start relaxed. The list leaves out further states, from −1.6 up.", "The electrons with a U may settle in several states, and this is the lowest that a search found in this cell."]}}